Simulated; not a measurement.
{"formula": "Cd4TeSe3", "space_group": "P-43m", "property": "point defect", "of": {"defect": "Se on Cd's site"}, "method": {"name": "HSE06 supercell at one k-point, with the atoms relaxed from where r²SCAN+rVV10 left them after a search in PBEsol, and corrected for its size, with r²SCAN+rVV10's changes of energy in a larger supercell of 96 atoms", "program": "VASP 6.6.1, with our DFT code for the band gap and the permittivities, and pydefect 0.10.1 for the correction", "known_error": "This sort of defect wasn't checked systematically, but donors' levels deeper than 0.1 eV were 0.3 eV from measured ones on average, and anion vacancies' 0.5 eV; those tests had no larger supercell and no relaxation in the hybrid."}, "notes": ["Charges from +4 to −2 were calculated, in a supercell of 48 atoms whose images lie 10.7 Å apart. There, at one mean-value k-point, away from Γ, VASP relaxed 27 defect structures with PBEsol, and then, with r²SCAN+rVV10, the best at each charge that the defect held. A relaxation stops, often at its first step in the second functional, once it is predicted to gain under 4 meV more in the first or 8 meV in the second, and that gain is counted. One that runs out of steps may have up to 50 meV left. The size correction (after Kumagai and Oba) uses a static permittivity of 10.2.", "The remaining notes are on the crystal's structure and ground state.", "Without spin–orbit coupling, a narrow gap in r²SCAN+rVV10 of a compound of Sb, Te, Hg or Tl can be too wide as well as too narrow.", "With spin–orbit coupling a gap in r²SCAN+rVV10 is usually too narrow, so it needn't be nearer the real one than the gap without."], "caution": "Some of these results are doubtful; see the notes after them.", "values": {"host_band_gap_eV": 1.42, "stable_charges": [2, 1, 0], "transition_levels": [{"charges": "+2/+1", "above_valence_band_eV": 0.13, "below_conduction_band_eV": 1.29}, {"charges": "+1/0", "above_valence_band_eV": 0.33, "below_conduction_band_eV": 1.09}], "capture_of_a_carrier": {"charge_before": 1, "captures": "electron", "zero_phonon_line_eV": 1.09, "relaxation_energy_eV": 0.6, "mean_phonon_energy_meV": 18, "huang_rhys_factor": 33.6, "classical_barrier_to_nonradiative_capture_eV": 0.1, "emission_peak_if_radiative_eV": 0.49, "emission_width_at_300_K_eV": 0.42}}, "structure": {"cell": {"a": 6.206}, "sites": [["Cd", "4e", 0.2589, 0.2589, 0.2589], ["Te", "1a", 0, 0, 0], ["Se", "3c", 0, 0.5, 0.5]], "relaxed_in": "r²SCAN+rVV10", "starting_structure": "an ordered model of a disordered alloy, made by putting other elements into a structure from the Materials Project or the Crystallography Open Database and relaxing it with the learned potential PET-OMat"}, "ground_state": {"method": "r²SCAN+rVV10", "program": "our DFT code", "energy_above_hull_meV_per_atom": 11, "magnetic_order": "none"}, "notes_on_the_results": {"notes": ["VASP then relaxed the perfect cell and five of the defect's structures in HSE06, on the same lattice but without dispersion forces. The perfect cell's atoms moved by up to 0.01 Å, which gained 0.00 eV, and the defect's structures were given the same moves beforehand. The valence-band top is the perfect cell's highest level, moved by r²SCAN's step from its k-point to the true top. The gap of 1.42 eV is HSE06's by our DFT code on r²SCAN's structure, plus the 0.02 eV by which relaxing widened it at the cell's k-point. These values leave out spin–orbit coupling, which narrows the ground state's gap by 0.16 eV.", "With r²SCAN+rVV10, VASP also relaxed the states that are stable or nearly so in a larger supercell, of 96 atoms whose images lie 15.2 Å apart, and corrected them likewise. That changed their energies by −0.02 eV at +2, 0.00 eV at +1, −0.01 eV at 0, 0.00 eV at −1 and +0.08 eV at −2. HSE06 wasn't run in that cell, and its energies at those charges are given the same changes.", "As the Fermi level rises through the gap, the defect's charge goes from +2 to +1, then 0. (+2/+1) lies 0.13 eV above the valence-band top and 1.29 eV below the conduction-band bottom. (+1/0) lies 0.33 eV above the valence-band top and 1.09 eV below the conduction-band bottom. No negative state was found to be stable in the gap (though the crossing (0/−2) lies only 0.09 eV inside the conduction band).", "Counting from the valence-band top, the study from r²SCAN+rVV10's energies, in HSE06's gap of 1.40 eV on r²SCAN's structure, has (+2/+1) at 0.08 eV; (+1/0) at 0.32 eV; (0/−2) at 1.37 eV.", "At a charge of +2, it has 3 Se at 2.59 to 2.61 Å and 1 Te at 2.63 Å, where Cd had 3 Se at 2.66 Å and 1 Te at 2.78 Å. At a charge of +1, with one unpaired electron and 72% of the atoms' spin on two Se, it has 3 Se at 2.58 to 3.10 Å and 1 Te at 2.61 Å, where Cd had 3 Se at 2.66 Å and 1 Te at 2.78 Å, and lies 0.5 Å off the site. At a charge of 0, it has 2 Se at 2.60 Å and 1 Te at 2.62 Å, where Cd had 3 Se at 2.66 Å and 1 Te at 2.78 Å, and lies 1.0 Å off the site.", "At a charge of −2 it can rearrange, but the best such structure that was found misses being stable by 0.19 eV where it comes nearest: it has 1 Se at 2.35 Å and 1 Cd at 2.58 Å, where Cd had 3 Se at 2.66 Å and 1 Te at 2.78 Å, and lies 1.8 Å off the site, and one Se atom has moved 1.2 Å away from the defect's site.", "The defect's own relaxation in HSE06 gained 0.03 eV at +2, 0.02 eV at +1, 0.01 eV at 0, 0.02 eV at −1 and 0.01 eV at −2.", "At a charge of +1 the defect can capture an electron from the conduction-band bottom, which frees 1.09 eV. The atoms then move, by 5.0 amu^½ Å in mass-weighted distance, and give 0.60 eV to phonons, so the emission peaks at 0.49 eV. Of that relaxation, 0.09 eV is the correction for the cell's size, mostly for the ions' polarisation beyond it. The motion and its forces are only those within the cell. By the forces that set off that motion, the phonons' mean energy is 18 meV, and so the Huang–Rhys factor is 34. That makes the band 0.25 eV wide at half its height in the cold, and 0.42 eV at 300 K. The two states' parabolas cross 0.10 eV up, which is the classical barrier to capture without light. Any error in HSE06's gap passes into these energies. Stiff modes rule the phonons' mean energy, so the Huang–Rhys factor is a lower bound. In our one test, HSE06 put the emission of C in GaN 0.6 eV too low.", "That near the valence-band top, and at so high a charge, (+2/+1) may not lie in the gap at all, given the error of the correction for the cell's size.", "Places off the site weren't searched at a charge of +4, and so small an ion may lie lower at one. Only the nearest neighbours are listed, so longer bonds may be left out.", "The charge +1 is stable by only 0.10 eV, which is within this method's error, so it may not be stable at all.", "Another form of this crystal is 3 meV per atom lower, so this one may be unstable to a distortion that this supercell can't hold."]}, "run_times": {"this_property": ["Our DFT code, r²SCAN single point, 2 runs (8 atoms): 8 s (54 k-points) and 12 s (256 k-points) on 4 vCPUs (AMD EPYC).", "Our DFT code, r²SCAN single point with band energies, 3 runs (8 atoms, 5×5×5 k-mesh): from 9 s (bands at 2 k-points) to 17 s (bands at 36 k-points) on 4 vCPUs (AMD EPYC), summing to 36 s.", "Our DFT code, HSE06 single point with band energies (8 atoms, 54 k-points, bands at 1 k-point): 26 s on 16 vCPUs (AMD EPYC).", "Our DFT code, r²SCAN DFPT Γ-point phonons, permittivity and Born charges with their ground state (8 atoms, 5×5×5 k-mesh, 7×7×7 k-mesh for the density and further k-points of its own for the field's response): 76 s on 16 vCPUs (AMD EPYC).", "pydefect, finite-size charge corrections, 34 runs: 1 to 4 s each on 4 vCPUs, summing to 86 s.", "Its runs, timed or not, include those on the perfect crystal, and the semilocal search for the defect's structures."]}}